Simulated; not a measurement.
{"step": "CCN* → CN* + C*", "face": "Al₃Sc(111)", "about": "Part of a survey of atoms and small clusters of C, B, Si and P, some with N or O, which a precursor or co-reactant might leave in the thermal atomic layer deposition of Al3Sc on itself. The slab was cut from the crystal at rev-vdW-DF2's lattice (a = 4.094 Å), and is 7.3 Å thick, with its lowest 50% of atoms held and Al and Sc outermost. In rev-vdW-DF2 it had the lowest surface energy of 9 endings of 5 low-index faces that aren't polar, each in its smallest cell, at chemical potentials midway between those of the film's equilibria with its two neighbouring solids. In rev-vdW-DF2's tests of this slab with Cl, CO and an adatom, a finer k-mesh than the energies' moved an energy of adsorption by up to 0.03 eV (2.3%), a wider cell (where the site was the same) by 0.04 eV (2.8%), and more held layers by 0.11 eV (7.6%), where the percentages are of those energies' mean size.", "method": "Plane-wave PAW DFT in our DFT code. rev-vdW-DF2 made the structures and vibrations, from starts that learned potentials proposed, and r²SCAN+rVV10, optB88-vdW and RPBE are single points on those structures. optB88-vdW is close kin to rev-vdW-DF2, so their agreement shows little, and RPBE has no dispersion, so it binds large fragments too weakly. A star marks what is adsorbed. Each fragment is alone in its cell on a clean face, where a film that grows is crowded and rough. Energies are electronic, with no zero-point energy unless they say so. The slab is Al48Sc16, with its lowest 32 atoms held, in a cell of 1.16 nm² by 22.5 Å, with a dipole correction. Its k-mesh is 2×2 shifted for structures and 3×3 shifted for energies, which are extrapolated from a Gaussian smearing of 0.2 eV. Each energy had a search for lower electronic states. rev-vdW-DF2's also tested for a magnet, and the other methods have spin only where it found one. Wavenumbers are with the slab held still, so by the reduced mass the stretch of a bond to one of its atoms is too low, by up to about half where that atom is much the lighter. Reactants and products are each at their lowest found, and apart, from runs that aren't among those timed here. Atoms count as bonded within 1.22 times the sum of their covalent radii plus 0.1 Å, and hollows of different stacking aren't told apart.", "search": "The learned potential PET-MAD began 18 scans and 40 guesses with the bonds half made, and refined the lowest, which it also tried at 24 other places. Another learned potential climbed from 32 copies of the lowest tops. DFT tried 3 of the lowest paths, and a lower one may exist. Moves between sites and conformers are taken to be faster than the step. One calculator jumped between all these structures, which is the likely cause of any warning on its trajectory's energy.", "known_errors": ["Against 15 barriers of small molecules on Ru, Rh, Ir and NiAl, derived from measurements (three are those of functionals that match molecular beams, one of them RPBE), the mean absolute error was 0.41 eV (46% of the mean size) in rev-vdW-DF2, 0.50 (55%) in r²SCAN+rVV10, 0.35 (39%) in optB88-vdW and 0.16 (18%) in RPBE. On average rev-vdW-DF2 put the 7 from the gas 0.56 eV (77%) too low, the 5 splittings on the surface 0.29 eV (31%) too low and the 3 recombinations 0.28 eV (22%) too high. In rev-vdW-DF2, 29 differences between them of over 0.2 eV (0.87 on average) were 58% off, and 86% had the right sign. So rev-vdW-DF2 missed our pass mark (0.2 eV and 25%, with differences under 50% off and 85% right in sign). RPBE met it. Trends between faces are barely tested. No measured case had a halogen, a precursor or a large ligand, or was on Mo or a silicide.", "No measured case had B, Si, P, a bare cluster or a C–C scission, and the error in an energy of formation grows with each atom.", "A random 162 steps were searched again on PET-MAD alone, about three times as hard and from another seed. In rev-vdW-DF2 its top was over 0.1 eV lower (about 14% of a typical barrier) in 24, and that much higher in 11. Only 10 of the lower ones were converged saddles that lead to the products, and those were at most 0.5 eV lower.", "As a test of the program alone, VASP made r²SCAN+rVV10 single points on the same structures for 1099 steps of smaller fragments without spin. Its barriers differed from our DFT code's by a mean 0.004 eV (0.6% of their mean size), and by at most 0.03."], "outcome": "The top is a saddle that was converged on DFT's forces, with a negative curvature along its mode. DFT relaxations from its two sides gave the structures before and after it. Those could stop at 0.05 eV/Å, so either may be a shelf and no true minimum.", "top_above_the_reactants_eV": {"rev-vdW-DF2": 1.53, "r²SCAN+rVV10": 1.62, "optB88-vdW": 1.46, "RPBE": 1.7, "range": "0.24 eV, 15% of their mean size (0.16 eV without RPBE)"}, "reaction_energy_eV": {"rev-vdW-DF2": -0.1, "r²SCAN+rVV10": -0.03, "optB88-vdW": -0.2, "RPBE": 0.43, "range": "0.63 eV, 332% of their mean size (0.17 eV without RPBE)", "signs": "differ, but only by RPBE's"}, "rates": {"about": "By transition-state theory, at kT/h over the highest in free energy of the top and the two sides, with no tunnelling, diffusion or count of equivalent paths. Where two fragments meet, a constant is per site, and is to be multiplied by both coverages. The adsorbate's atoms vibrate harmonically on a rigid slab, with imaginary modes and those under 50 cm⁻¹ raised to that, which understates the entropy of what is loosely bound.", "°C": [200, 300, 400], "forward": {"rev-vdW-DF2_zero_point_change_to_the_top_eV": -0.07, "rev-vdW-DF2_prefactor_over_the_top_at_300_°C_per_s": "8.5e+12", "log10_rate_constant_per_s": {"rev-vdW-DF2": [-2.7, 0.1, 2.0], "r²SCAN+rVV10": [-3.7, -0.8, 1.3], "optB88-vdW": [-1.9, 0.7, 2.6], "RPBE": [-4.5, -1.4, 0.8], "range": [2.6, 2.1, 1.8], "range_without_RPBE": [1.8, 1.5, 1.3]}}, "backward": {"rev-vdW-DF2_zero_point_change_to_the_top_eV": -0.02, "rev-vdW-DF2_prefactor_over_the_top_at_300_°C_per_s": "1.5e+13", "log10_rate_constant_per_s": {"rev-vdW-DF2": [-4.1, -1.0, 1.1], "r²SCAN+rVV10": [-4.2, -1.2, 1.0], "optB88-vdW": [-4.3, -1.2, 1.0], "RPBE": [-0.1, 2.2, 3.9], "range": [4.2, 3.4, 2.9], "range_without_RPBE": [0.2, 0.2, 0.1]}}}, "in_rev-vdW-DF2": {"apart": {"CCN*": "C to 2 Al and 1 Sc; C to 1 Al; N to 1 Al and 1 Sc", "C*": "C to 4 Al and 2 Sc", "CN*": "C to 2 Al and 2 Sc; N to 2 Al and 2 Sc"}, "along_the_path": {"before": {"eV_against_the_top_on_the_structures_mesh": -0.88, "parting_C1–C2_Å": 1.45, "bonded": "C to 2 Al and 2 Sc; C to 2 Al and 1 Sc; N to 1 Al and 1 Sc"}, "top": {"eV_against_the_top_on_the_structures_mesh": 0.0, "parting_C1–C2_Å": 2.04, "bonded": "C to 3 Al and 2 Sc; C to 2 Al and 1 Sc; N to 1 Al and 1 Sc"}, "after": {"eV_against_the_top_on_the_structures_mesh": -0.67, "parting_C1–C2_Å": 3.1, "bonded": "C to 3 Al and 2 Sc; C to 1 Al and 1 Sc; N to 1 Sc"}}, "at_the_top": {"bonds_to_the_slab_Å": {"C1–Al(s)": [1.92, 1.96, 2.35], "C1–Sc(s)": [2.38, 2.42], "C2–Al(s)": [1.94, 2.26], "C2–Sc(s)": [2.45], "N3–Al(s)": [1.94], "N3–Sc(s)": [2.29]}, "own_bonds_Å": {"C2–N3": 1.25}, "bader_charge_e": -3.75, "bader_charges_e": {"C1": -2.22, "C2": 0.01, "N3": -1.53}, "work_function_eV": {"clean": 4.43, "with_it": 4.53}, "d_band_centre_of_the_bonded_atoms_when_clean_eV": 1.94, "largest_move_of_a_slab_atom_Å": 0.66, "wavenumbers_cm-1": "277i 239 270 294 351 431 517 757 1552", "structure_Å": "C1 0.00 0.00 0.01; C2 -1.66 -0.09 1.20; N3 -1.86 -1.26 1.62; Sc(s) -0.46 0.34 -2.30; Sc(s) 2.13 -1.12 -0.20; Al(s) -0.53 -1.85 0.35; Al(s) -1.86 1.43 0.03; Al(s) 1.12 1.56 -0.02; Sc(s) -3.44 -1.25 -0.03"}}, "doubts": ["Some of these results are doubtful; see the notes after them."], "notes_on_the_results": {"doubts": ["C* has an atom of C sunk below the slab's outer ones, and lies 0.60 eV in rev-vdW-DF2 under its lowest pose without that. Sites under a face weren't sought, so another face's or fragment's may have been missed.", "CN* moves an atom of the slab by 0.82 Å, so it doesn't simply lie on the face as that was cut."]}, "run_times": ["a search for a fragment's poses with the learned potential PET-MAD (67 atoms): 251 s on 16 vCPUs (AMD EPYC).", "a search for a step's saddles with the learned potential PET-MAD (67 atoms): 529 s on 16 vCPUs (AMD EPYC).", "rev-vdW-DF2 search for a saddle and its ends in our DFT code, with the learned potential PET-MAD choosing the steps, 2 runs (67 atoms): 456 to 644 s each on 16 vCPUs (AMD EPYC, Intel Xeon).", "rev-vdW-DF2 relaxation of a slab in our DFT code (64 atoms): 17 s on 16 vCPUs (AMD EPYC).", "rev-vdW-DF2 single point on a slab in our DFT code, with a search for lower electronic states, 3 runs (64 to 67 atoms): 12 to 373 s each on 16 vCPUs (AMD EPYC, Intel Xeon).", "r²SCAN+rVV10 single point on a slab in our DFT code, with a search for lower electronic states, 2 runs (64 to 67 atoms): 69 to 135 s each on 16 vCPUs (AMD EPYC, Intel Xeon).", "optB88-vdW single point on a slab in our DFT code, with a search for lower electronic states, 2 runs (64 to 67 atoms): 28 to 29 s each on 16 vCPUs (AMD EPYC).", "RPBE single point on a slab in our DFT code, with a search for lower electronic states, 2 runs (64 to 67 atoms): 18 to 25 s each on 16 vCPUs (AMD EPYC).", "searches for saddles and their ends with a learned potential, and not DFT (67 atoms): 16 s on one shared H100.", "rev-vdW-DF2 force constants of an adsorbate by finite differences in our DFT code (67 atoms): 141 s on 16 vCPUs (AMD EPYC)."]}